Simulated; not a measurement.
{"formula": "SiO2", "space_group": "P3_221", "property": "point defect", "of": {"defect": "interstitial Fe"}, "method": {"name": "HSE06 supercell at one k-point, with the atoms relaxed from where r²SCAN left them after a search in PBEsol, and corrected for its size", "program": "VASP 6.6.1, with our DFT code for the band gap and the permittivities, and pydefect 0.10.1 for the correction", "known_error": "Twelve levels of V to Ni in five semiconductors, none an oxide or halide, lay 0.2 eV too near the valence band on average and up to 0.75; those tests had no relaxation in the hybrid. This method failed a later check on impurities of many sorts, though it would have passed without the cases in Ge. It missed 11 of 52 measured levels, and we allowed at most a fifth. With each missed one put at a band edge, it was off by 17% of the gap on average, and a guess of mid-gap by 24%. That leaves out 54 more, which it hadn't settled or hadn't been run for. Of the 33 in hosts other than Ge it missed 2, and was off by 9%, against that guess's 24%."}, "notes": ["Charges from +4 to −4 were calculated, in a supercell of 72 atoms whose images lie 9.8 Å apart. There, at one mean-value k-point, away from Γ, VASP relaxed 51 defect structures with PBEsol, and then, with r²SCAN, the best at each charge that the defect held. A relaxation stops, often at its first step in the second functional, once it is predicted to gain under 4 meV more in the first or 8 meV in the second, and that gain is counted. One that runs out of steps may have up to 50 meV left. The size correction (after Kumagai and Oba) uses a static permittivity of 4.4 to 4.6 by axis.", "Only its likeliest places were calculated, so a lower one may have been missed. Only the nearest neighbours are listed, so longer bonds may be left out.", "The remaining notes are on the crystal's structure and ground state.", "The gap in r²SCAN is typically 20 to 30% too narrow, by our tests."], "caution": "Some of these results are doubtful; see the notes after them.", "structure": {"cell": {"a": 4.923, "c": 5.418}, "sites": [["Si", "3a", 0.4693, 0, "2/3"], ["O", "6c", 0.1448, 0.7315, 0.5483]], "relaxed_in": "r²SCAN", "starting_structure": "a measured one from the Crystallography Open Database"}, "values": {"stable_charges": null, "transition_levels": null}, "ground_state": {"method": "r²SCAN", "program": "our DFT code", "energy_above_hull_meV_per_atom": 0, "magnetic_order": "none"}, "notes_on_the_results": {"notes": ["The defect's levels aren't settled, since at a charge of −4 the whole cell rearranged. Started from the same rearrangement, the perfect supercell gains nothing that matters in PBEsol, so the rearrangement is the defect's own, and reaches too far for this cell. The study goes on without counting those runs of the defect, so none of the numbers below is settled.", "VASP then relaxed the perfect cell and eleven of the defect's structures in HSE06, on the same lattice. The perfect cell's atoms moved by up to 0.02 Å, which gained 0.05 eV, and the defect's structures were given the same moves beforehand. The valence-band top is the perfect cell's highest level, moved by r²SCAN's step from its k-point to the true top. The gap of 7.81 eV is HSE06's by our DFT code on r²SCAN's structure, plus the 0.03 eV by which relaxing widened it at the cell's k-point.", "As the Fermi level rises through the gap, the defect's charge goes from +2 to +1, then −1. (+2/+1) lies 3.81 eV above the valence-band top and 4.00 eV below the conduction-band bottom. (+1/−1) lies 6.17 eV above the valence-band top and 1.64 eV below the conduction-band bottom. It takes more than one electron at once (negative U), and there the charge 0 lies 0.27 eV higher.", "Counting from the valence-band top, the study from r²SCAN's energies, in HSE06's gap of 7.78 eV on r²SCAN's structure, has (+3/+2) at 0.09 eV; (+2/+1) at 3.56 eV; (+1/−1) at 6.06 eV.", "At a charge of +2, with four unpaired electrons and 95% of the atoms' spin on one Fe, it has 6 O at 2.05 to 2.27 Å. At a charge of +1, with three unpaired electrons and 98% of the atoms' spin on one Fe, it has 6 O at 2.17 to 2.43 Å and 2 Si at 2.58 Å. At a charge of −1, with three unpaired electrons and 95% of the atoms' spin on one Fe, it has 3 O at 2.08 to 2.44 Å and 2 Si at 2.21 to 2.47 Å, and one O atom has moved 1.3 Å away from it.", "At a charge of +4 and +4 the run of a structure that isn't among the stable ones in r²SCAN didn't finish soundly, and is left out.", "The defect's own relaxation in HSE06 gained 0.02 eV at +3, 0.01 eV at +2, 0.01 eV at +1, 0.02 eV at 0, 0.02 eV at −1, 0.03 eV at −2, 0.03 eV at −3 and 0.04 eV at −4.", "At a charge of +2 the defect can capture an electron from the conduction-band bottom, which frees 4.00 eV. Its luminescence isn't settled, since its levels aren't, so these numbers are only for information. The atoms then move, by 3.3 amu^½ Å in mass-weighted distance, and give 1.09 eV to phonons, so the emission peaks at 2.91 eV. Of that relaxation, 0.38 eV is the correction for the cell's size, mostly for the ions' polarisation beyond it. The motion and its forces are only those within the cell. By the forces that set off that motion, the phonons' mean energy is 89 meV, and so the Huang–Rhys factor is 12. That makes the band 0.73 eV wide at half its height in the cold, and 0.76 eV at 300 K. The two states' parabolas cross 1.9 eV up, which is the classical barrier to capture without light. Any error in HSE06's gap passes into these energies.", "At a charge of −4 at least one starting structure didn't settle, or rearranged the whole cell, and is left out. Where Fe has a partly filled d or f shell, its levels are less sure, since its starting structures and spins come from semilocal functionals, and a hybrid too can misplace such a shell.", "These further numbers aren't settled. Another state at a charge of −4 isn't counted, since the whole cell rearranged before the hybrid's own relaxation. If it is counted, then by HSE06's own states, at +3, +2, +1, 0, −1, −2, −3 and −4, the uncounted state at a charge of −4 misses being stable by 1.87 eV.", "No functional gave this defect settled charges or levels, so there are none to compare.", "Across a series of dopants between the atoms in this crystal, r²SCAN and HSE06 agree on the trend of the levels that both give as values. Among 7 dopants, 26 pairs of those levels have the same charges and lie at least 5% of the gap apart in some functional, and both put 26 of these pairs in the same order. That leaves out any level that one of them doesn't settle, on which they may agree less. On whether a dopant can turn positive, negative, both or neither anywhere in the gap, they agree for 8 of the 8 whose stable charges both give. DD-RSH-CAM has too few of those levels to be compared."]}, "run_times": {"this_property": ["Our DFT code, r²SCAN single point (9 atoms, 5×5×5 k-mesh): 3 s on 4 vCPUs (AMD EPYC).", "Our DFT code, HSE06 single point with band energies (9 atoms, 4×4×4 k-mesh, bands at 3 k-points): 11 s on 16 vCPUs (AMD EPYC).", "Our DFT code, r²SCAN single point with band energies (9 atoms, 180 k-points, bands at 4 k-points): 4 s on 4 vCPUs (AMD EPYC).", "Our DFT code, r²SCAN DFPT Γ-point phonons, permittivity and Born charges with their ground state (9 atoms, 5×5×5 k-mesh, further k-points of its own for the field's response): 11 s on 16 vCPUs (AMD EPYC).", "pydefect, finite-size charge corrections, 70 runs: 1 to 4 s each on 4 vCPUs, summing to 2.8 min.", "Its runs, timed or not, include those on the perfect crystal, and the semilocal search for the defect's structures."]}}